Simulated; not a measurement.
{"step": "Ru(C2H5)Cl(CO)3* + H* → RuCl(CO)3* + C2H6*", "face": "RuAl(110)", "about": "Part of a network of reactions for the thermal atomic layer deposition of RuAl on itself. The slab was cut from the crystal at rev-vdW-DF2's lattice (a = 2.993 Å), and is 6.3 Å thick, with its lowest 50% of atoms held and Al and Ru outermost. In rev-vdW-DF2 its surface energy is 42% above that of the lowest face that was tried, (100), at chemical potentials midway between those of the film's equilibria with its two neighbouring solids. In rev-vdW-DF2's tests of this slab with Cl, CO and an adatom, a finer k-mesh than the energies' moved an energy of adsorption by up to 0.007 eV (0.4%), a wider cell (where the site was the same) by 0.01 eV (0.6%), and more held layers by 0.05 eV (2.7%), where the percentages are of those energies' mean size. The clean slab has no moment in rev-vdW-DF2, but r²SCAN+rVV10 has a magnetic state that is 1 meV an atom lower, which isn't used.", "method": "Plane-wave PAW DFT in our DFT code. rev-vdW-DF2 made the structures and vibrations, from starts that learned potentials proposed, and r²SCAN+rVV10, optB88-vdW and RPBE are single points on those structures. optB88-vdW is close kin to rev-vdW-DF2, so their agreement shows little, and RPBE has no dispersion, so it binds large fragments too weakly. A star marks what is adsorbed. Each fragment is alone in its cell on a clean face, where a film that grows is crowded and rough. Energies are electronic, with no zero-point energy unless they say so. The slab is Al56Ru56, with its lowest 56 atoms held, in a cell of 1.77 nm² by 25 Å, with a dipole correction. Its k-mesh is 2×2 shifted for structures and 3×3 shifted for energies, which are extrapolated from a Gaussian smearing of 0.2 eV. Each energy had a search for lower electronic states. rev-vdW-DF2's also tested for a magnet, and the other methods have spin only where it found one. Wavenumbers are with the slab held still, so by the reduced mass the stretch of a bond to one of its atoms is too low, by up to about half where that atom is much the lighter. Reactants and products are each at their lowest found, and apart, from runs that aren't among those timed here. Atoms count as bonded within 1.22 times the sum of their covalent radii plus 0.1 Å, and hollows of different stacking aren't told apart.", "search": "The learned potential PET-MAD began 18 scans and 40 guesses with the bonds half made, and refined the lowest, which it also tried at 24 other places. Another learned potential climbed from 32 copies of the lowest tops. DFT tried 2 of the lowest paths, and a lower one may exist. Moves between sites and conformers are taken to be faster than the step. One calculator jumped between all these structures, which is the likely cause of any warning on its trajectory's energy.", "known_errors": ["Against 15 barriers of small molecules on Ru, Rh, Ir and NiAl, derived from measurements (three are those of functionals that match molecular beams, one of them RPBE), the mean absolute error was 0.41 eV (46% of the mean size) in rev-vdW-DF2, 0.50 (55%) in r²SCAN+rVV10, 0.35 (39%) in optB88-vdW and 0.16 (18%) in RPBE. On average rev-vdW-DF2 put the 7 from the gas 0.56 eV (77%) too low, the 5 splittings on the surface 0.29 eV (31%) too low and the 3 recombinations 0.28 eV (22%) too high. In rev-vdW-DF2, 29 differences between them of over 0.2 eV (0.87 on average) were 58% off, and 86% had the right sign. So rev-vdW-DF2 missed our pass mark (0.2 eV and 25%, with differences under 50% off and 85% right in sign). RPBE met it. Trends between faces are barely tested. No measured case had a halogen, a precursor or a large ligand, or was on Mo or a silicide.", "In all 26 whole reactions that were checked against tabulated enthalpies (of metal halides, carbonyls and RuO₄), all four methods put the way from the gaseous precursor to the film too far uphill, by a mean 1.6 to 1.9 eV a molecule (47% to 57% of the mean size). Their spread doesn't show this error, and how it's shared among the steps is unknown.", "A random 162 steps were searched again on PET-MAD alone, about three times as hard and from another seed. In rev-vdW-DF2 its top was over 0.1 eV lower (about 14% of a typical barrier) in 24, and that much higher in 11. Only 10 of the lower ones were converged saddles that lead to the products, and those were at most 0.5 eV lower.", "As a test of the program alone, VASP made r²SCAN+rVV10 single points on the same structures for 1099 steps of smaller fragments without spin. Its barriers differed from our DFT code's by a mean 0.004 eV (0.6% of their mean size), and by at most 0.03."], "outcome": "The top is a saddle that was converged on DFT's forces, with a negative curvature along its mode. DFT relaxations from its two sides gave the structures before and after it. Those could stop at 0.05 eV/Å, so either may be a shelf and no true minimum.", "top_above_the_reactants_eV": {"rev-vdW-DF2": 2.1, "optB88-vdW": 2.02, "RPBE": 1.85}, "reaction_energy_eV": {"rev-vdW-DF2": -0.02, "r²SCAN+rVV10": 0.05, "optB88-vdW": -0.07, "RPBE": -0.11, "range": "0.16 eV, of values near zero (0.12 eV without RPBE)", "signs": "differ"}, "rates": {"about": "By transition-state theory, at kT/h over the highest in free energy of the top and the two sides, with no tunnelling, diffusion or count of equivalent paths. Where two fragments meet, a constant is per site, and is to be multiplied by both coverages. The adsorbate's atoms vibrate harmonically on a rigid slab, with imaginary modes and those under 50 cm⁻¹ raised to that, which understates the entropy of what is loosely bound.", "°C": [200, 300, 400], "forward": {"rev-vdW-DF2_zero_point_change_to_the_top_eV": -0.11, "rev-vdW-DF2_prefactor_over_the_top_at_300_°C_per_s": "3.3e+14", "log10_rate_constant_per_s": {"rev-vdW-DF2": [-6.7, -2.9, -0.2], "r²SCAN+rVV10": [-9.3, -5.0, -2.0], "optB88-vdW": [-5.9, -2.2, 0.4], "RPBE": [-4.2, -0.8, 1.6], "range": [5.1, 4.2, 3.6], "range_without_RPBE": [3.4, 2.8, 2.4]}}, "backward": {"rev-vdW-DF2_zero_point_change_to_the_top_eV": -0.18, "rev-vdW-DF2_prefactor_over_the_top_at_300_°C_per_s": "2.9e+13", "log10_rate_constant_per_s": {"rev-vdW-DF2": [-7.3, -3.6, -0.9], "r²SCAN+rVV10": [-9.1, -5.1, -2.2], "optB88-vdW": [-6.9, -3.3, -0.7], "RPBE": [-5.7, -2.2, 0.2], "range": [3.4, 2.9, 2.4], "range_without_RPBE": [2.2, 1.8, 1.5]}}}, "in_rev-vdW-DF2": {"apart": {"Ru(C2H5)Cl(CO)3*": "Ru to 2 Al and 2 Ru; C to 1 Al and 2 Ru (×3); O to 1 Ru (×2); Cl to 2 Ru", "H*": "H to 2 Ru", "RuCl(CO)3*": "Ru to 2 Al and 2 Ru; C to 1 Al and 2 Ru (×3); O to 1 Ru (×2); Cl to 2 Ru", "C2H6*": "no bond to the slab"}, "along_the_path": {"before": {"eV_against_the_top_on_the_structures_mesh": -1.65, "parting_Ru1–C2_Å": 2.15, "forming_C2–H16_Å": 3.77, "bonded": "Ru to 2 Al and 2 Ru; C to 1 Al and 2 Ru (×3); O to 1 Ru (×2); Cl to 2 Ru; H to 1 Ru"}, "top": {"eV_against_the_top_on_the_structures_mesh": 0.0, "parting_Ru1–C2_Å": 3.79, "forming_C2–H16_Å": 3.01, "bonded": "Ru to 2 Al and 2 Ru; C to 1 Al and 2 Ru (×3); O to 1 Ru (×2); Cl to 2 Ru; H to 1 Ru"}, "after": {"eV_against_the_top_on_the_structures_mesh": -1.88, "parting_Ru1–C2_Å": 4.68, "forming_C2–H16_Å": 1.1, "bonded": "Ru to 2 Al and 2 Ru; C to 1 Al and 2 Ru (×3); O to 1 Ru (×2); Cl to 2 Ru"}}, "at_the_top": {"bonds_to_the_slab_Å": {"Ru1–Al(s)": [2.53, 2.54], "Ru1–Ru(s)": [2.73, 2.81], "C9–Ru(s)": [2.11, 2.19], "C9–Al(s)": [2.27], "O10–Ru(s)": [2.27], "C11–Ru(s)": [1.97, 2.08], "C11–Al(s)": [2.42], "C13–Ru(s)": [2.11, 2.21], "C13–Al(s)": [2.28], "O14–Ru(s)": [2.28], "Cl15–Ru(s)": [2.5, 2.65], "H16–Ru(s)": [1.66]}, "own_bonds_Å": {"C2–C5": 1.48, "Ru1–C9": 2.02, "C9–O10": 1.24, "Ru1–C11": 2.52, "Ru1–O12": 2.24, "C11–O12": 1.24, "Ru1–C13": 2.03, "C13–O14": 1.24, "Ru1–Cl15": 2.56}, "bader_charge_e": -2.77, "bader_charges_e": {"Ru1": 0.12, "C2": -0.06, "C5": 0.02, "C9": 0.28, "O10": -1.06, "C11": 0.38, "O12": -1.08, "C13": 0.3, "O14": -1.06, "Cl15": -0.48}, "work_function_eV": {"clean": 4.91, "with_it": 4.9}, "d_band_centre_of_the_bonded_atoms_when_clean_eV": -0.83, "moment_of_the_cell_μB": 0.85, "largest_move_of_a_slab_atom_Å": 0.3, "wavenumbers_cm-1": "95i 29 53 67 82 88 111 120 136 162 166 171 184 187 190 232 240 254 283 323 351 375 379 385 411 429 451 550 558 586 611 796 920 1048 1159 1332 1410 1417 1431 1451 1478 1482 1698 2847 2930 3000 3056 3161", "structure_Å": "Ru1 0.00 0.00 1.86; C2 -1.71 2.38 4.27; H3 -1.14 3.27 4.00; H4 -2.79 2.38 4.09; C5 -1.07 1.25 4.97; H6 -1.61 0.30 4.82; H7 -0.01 1.13 4.68; H8 -1.05 1.42 6.07; C9 0.37 1.96 1.53; O10 0.88 2.83 2.26; C11 -0.21 -2.48 1.44; O12 -0.32 -2.08 2.61; C13 -1.98 0.31 1.56; O14 -2.98 0.13 2.28; Cl15 2.46 -0.63 2.20; H16 -1.99 2.81 1.30; Al(s) 1.29 0.78 -0.17; Al(s) -1.20 -0.96 -0.16; Ru(s) 1.28 -1.83 0.14; Ru(s) -1.27 1.78 0.22; Ru(s) 1.24 3.35 0.08; Ru(s) -1.15 -3.55 0.08; Ru(s) -3.59 -0.04 0.09; Ru(s) 3.68 -0.13 0.07"}}, "notes": ["Whatever has over nine atoms other than H is in a wider cell than the rest. Each energy is taken against its own cell's clean slab."], "doubts": ["Some of these results are doubtful; see the notes after them."], "notes_on_the_results": {"doubts": ["Ru(C2H5)Cl(CO)3* has a ligand that touches its Ru only by another atom than the usual C, which is 2.55 Å away.", "The top has a moment, but r²SCAN+rVV10 would make the whole slab a magnet. So that method ran without spin, and its energy includes rev-vdW-DF2's change with spin, of -0.30 eV."]}, "run_times": ["a search for a fragment's poses with the learned potential PET-MAD (127 atoms): 1,232 s on 16 vCPUs (AMD EPYC).", "a search for a step's saddles with the learned potential PET-MAD (128 atoms): 2,932 s on 16 vCPUs (AMD EPYC).", "rev-vdW-DF2 search for a saddle and its ends in our DFT code, with the learned potential PET-MAD choosing the steps, 2 runs (128 atoms): 1,844 to 6,059 s each on 16 vCPUs (Intel Xeon).", "rev-vdW-DF2 relaxation of a slab in our DFT code (112 atoms): 59 s on 16 vCPUs (Intel Xeon).", "rev-vdW-DF2 single point on a slab in our DFT code, with a search for lower electronic states, 3 runs (112 to 128 atoms): 43 to 1,091 s each on 16 vCPUs (AMD EPYC, Intel Xeon).", "r²SCAN+rVV10 single point on a slab in our DFT code, with a search for lower electronic states, 2 runs (112 to 128 atoms): 177 to 469 s each on 16 vCPUs (AMD EPYC, Intel Xeon).", "optB88-vdW single point on a slab in our DFT code, with a search for lower electronic states (112 atoms): 302 s on 16 vCPUs (Intel Xeon).", "RPBE single point on a slab in our DFT code, with a search for lower electronic states (112 atoms): 69 s on 16 vCPUs (AMD EPYC).", "searches for saddles and their ends with a learned potential, and not DFT (128 atoms): 32 s on one shared H100.", "rev-vdW-DF2 single point on a slab in our DFT code, with a search for lower electronic states (128 atoms): 239 s on 32 vCPUs (AMD EPYC).", "optB88-vdW single point on a slab in our DFT code, with a search for lower electronic states (128 atoms): 279 s on 32 vCPUs (AMD EPYC).", "RPBE single point on a slab in our DFT code, with a search for lower electronic states (128 atoms): 267 s on 32 vCPUs (Intel Xeon).", "rev-vdW-DF2 force constants of an adsorbate by finite differences in our DFT code, 3 runs (128 atoms): 1,385 to 1,895 s each on 16 vCPUs (AMD EPYC, Intel Xeon)."]}